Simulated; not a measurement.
{"material": "amorphous Be₀.₉Lu₀.₁O₀.₆₄N₀.₂₇ on GaN", "family": "amorphous insulators on GaN and silicon carbide", "design": {"channel": "GaN", "host": "Be", "guest": "Lu", "share": 0.1, "nitrogen": 0.3}, "what": "one periodic stack of amorphous Be₀.₉Lu₀.₁O₀.₆₄N₀.₂₇ and GaN(0001), with two interfaces", "formula": "Be72Ga120Lu8H18N144O57", "method": "Quenched from the melt with the learned potential PET-MAD, and partly relaxed in r²SCAN with the channel's inner planes held. The barriers use this stack's line-up, HSE06 edges for the channel, and dielectric-dependent PBE0 edges for the vibrating glass. The channel is two mirrored halves, whose backs are capped with hydrogen and face each other across a gap.", "check_against_measurements": {"summary": "Barriers for holes were compared with 18 photoemission values from three groups, mostly of simple oxides on GaN. A change of insulator within one group's values was 0.63 eV off, against 1.03 eV for predicting no change, but among the metal oxides alone it was hardly better than predicting no change. Barriers for electrons failed the same check (1.6 eV off, no better than no change), and oxynitrides, the interface's own dipole and the other properties are unchecked.", "properties": {"barrier for holes": {"bar": "missed, with an error in a change of 0.63 eV, where 0.5 was allowed and predicting no change gives 1.03", "least_change_taken_as_resolved": "0.65 eV"}}, "failed": {"barrier for electrons": "an error in a change of 1.63 eV, against a bar of 0.50 and 1.60 for predicting no change"}}, "known_limit": "Against 12 measured cases on GaN and SiC, ten of this method's conduction edges were within about 0.8 eV, as often high as low. MgO's was about 3 eV too low, and that of an oxide of Al and Ti 1.5 eV too high. So a change in the barrier for electrons between insulators was no better than predicting none.", "caveats": ["By our own rule, a cell is partly crystallised if its cations' strongest Bragg peak is over half a perfect crystal's. Glassy ones have 0.15 to 0.4 of it, and some lie between.", "The hybrid's gaps of these glasses can miss those of real films by about 2 eV either way. Silica's is 9.9 eV against a measured 8.9 (Afanas'ev and Stesmans, 2000), and MgO's barriers on GaN are 2.3 eV for holes and 0.1 for electrons, against a measured 1.2 and 2.8 (Supardan and colleagues, 2019)."], "quench_ps": 14.4, "partly_crystallised": false, "strongest_bragg_peak_of_the_cations": 0.119, "barriers_ev": {"electrons": 1.716, "holes": 0.874}, "r2scan_gap_at_one_k_point_ev": 1.998, "largest_force_left_ev_angstrom": 0.067, "structure_from_learned_potential": {"lattice_angstrom": [[9.567, 5.524, 0.0], [-9.567, 5.524, 0.0], [0.0, 0.0, 44.606]], "sites_fractional": [["Ga", 0.0055, 0.5022, 0.6301], ["Ga", 0.1707, 0.8387, 0.6298], ["Ga", 0.0071, 0.0081, 0.6262], ["Ga", 0.1696, 0.3352, 0.6302], ["Ga", 0.3345, 0.669, 0.6296], ["Ga", 0.3397, 0.1708, 0.6286], ["Ga", 0.5018, 0.5016, 0.6274], ["Ga", 0.6672, 0.8345, 0.6269], ["Ga", 0.4966, 0.9984, 0.6272], ["Ga", 0.6674, 0.3361, 0.6305], ["Ga", 0.8389, 0.6794, 0.6293], ["Ga", 0.8349, 0.1654, 0.6296], ["N", 0.1686, 0.671, 0.6155], ["N", 0.3324, 0.0027, 0.6134], ["N", 0.1755, 0.1745, 0.614], ["N", 0.3335, 0.502, 0.6136], ["N", 0.501, 0.8338, 0.6138], ["N", 0.5051, 0.3371, 0.6141], ["N", 0.6699, 0.6693, 0.6141], ["N", 0.8342, 0.0001, 0.6142], ["N", 0.6683, 0.1687, 0.6161], ["N", 0.8373, 0.5062, 0.6176], ["N", 0.0052, 0.8381, 0.6138], ["N", 0.0002, 0.3325, 0.6152], ["Ga", 0.1672, 0.6675, 0.5713], ["Ga", 0.3323, 0.0001, 0.5703], ["Ga", 0.1688, 0.1688, 0.5705], ["Ga", 0.3327, 0.5, 0.5707], ["Ga", 0.4994, 0.8327, 0.5703], ["Ga", 0.5006, 0.3335, 0.5706], ["Ga", 0.6672, 0.6667, 0.5703], ["Ga", 0.8333, 0.0002, 0.5703], ["Ga", 0.6672, 0.1672, 0.5713], ["Ga", 0.8341, 0.5009, 0.5718], ["Ga", 0.0011, 0.8336, 0.5705], ["Ga", 0.0005, 0.3332, 0.5712], ["N", 0.0, 0.5, 0.5564], ["N", 0.1667, 0.8333, 0.5564], ["N", 0.0, 0.0, 0.5564], ["N", 0.1667, 0.3333, 0.5564], ["N", 0.3333, 0.6667, 0.5564], ["N", 0.3333, 0.1667, 0.5564], ["N", 0.5, 0.5, 0.5564], ["N", 0.6667, 0.8333, 0.5564], ["N", 0.5, 0.0, 0.5564], ["N", 0.6667, 0.3333, 0.5564], ["N", 0.8333, 0.6667, 0.5564], ["N", 0.8333, 0.1667, 0.5564], ["Ga", 0.0, 0.5, 0.5126], ["Ga", 0.1667, 0.8333, 0.5126], ["Ga", 0.0, 0.0, 0.5126], ["Ga", 0.1667, 0.3333, 0.5126], ["Ga", 0.3333, 0.6667, 0.5126], ["Ga", 0.3333, 0.1667, 0.5126], ["Ga", 0.5, 0.5, 0.5126], ["Ga", 0.6667, 0.8333, 0.5126], ["Ga", 0.5, 0.0, 0.5126], ["Ga", 0.6667, 0.3333, 0.5126], ["Ga", 0.8333, 0.6667, 0.5126], ["Ga", 0.8333, 0.1667, 0.5126], ["N", 0.1667, 0.6667, 0.4982], ["N", 0.3333, 1.0, 0.4982], ["N", 0.1667, 0.1667, 0.4982], ["N", 0.3333, 0.5, 0.4982], ["N", 0.5, 0.8333, 0.4982], ["N", 0.5, 0.3333, 0.4982], ["N", 0.6667, 0.6667, 0.4982], ["N", 0.8333, 1.0, 0.4982], ["N", 0.6667, 0.1667, 0.4982], ["N", 0.8333, 0.5, 0.4982], ["N", 0.0, 0.8333, 0.4982], ["N", 1.0, 0.3333, 0.4982], ["Ga", 0.1667, 0.6667, 0.4543], ["Ga", 0.3333, 1.0, 0.4543], ["Ga", 0.1667, 0.1667, 0.4543], ["Ga", 0.3333, 0.5, 0.4543], ["Ga", 0.5, 0.8333, 0.4543], ["Ga", 0.5, 0.3333, 0.4543], ["Ga", 0.6667, 0.6667, 0.4543], ["Ga", 0.8333, 1.0, 0.4543], ["Ga", 0.6667, 0.1667, 0.4543], ["Ga", 0.8333, 0.5, 0.4543], ["Ga", 0.0, 0.8333, 0.4543], ["Ga", 1.0, 0.3333, 0.4543], ["N", 0.0, 0.5, 0.44], ["N", 0.1667, 0.8333, 0.44], ["N", 0.0, 0.0, 0.44], ["N", 0.1667, 0.3333, 0.44], ["N", 0.3333, 0.6667, 0.44], ["N", 0.3333, 0.1667, 0.44], ["N", 0.5, 0.5, 0.44], ["N", 0.6667, 0.8333, 0.44], ["N", 0.5, 0.0, 0.44], ["N", 0.6667, 0.3333, 0.44], ["N", 0.8333, 0.6667, 0.44], ["N", 0.8333, 0.1667, 0.44], ["Ga", 0.0, 0.5, 0.3961], ["Ga", 0.1667, 0.8333, 0.3961], ["Ga", 0.0, 0.0, 0.3961], ["Ga", 0.1667, 0.3333, 0.3961], ["Ga", 0.3333, 0.6667, 0.3961], ["Ga", 0.3333, 0.1667, 0.3961], ["Ga", 0.5, 0.5, 0.3961], ["Ga", 0.6667, 0.8333, 0.3961], ["Ga", 0.5, 0.0, 0.3961], ["Ga", 0.6667, 0.3333, 0.3961], ["Ga", 0.8333, 0.6667, 0.3961], ["Ga", 0.8333, 0.1667, 0.3961], ["N", 0.1667, 0.6667, 0.3818], ["N", 0.3333, 1.0, 0.3818], ["N", 0.1667, 0.1667, 0.3818], ["N", 0.3333, 0.5, 0.3818], ["N", 0.5, 0.8333, 0.3818], ["N", 0.5, 0.3333, 0.3818], ["N", 0.6667, 0.6667, 0.3818], ["N", 0.8333, 1.0, 0.3818], ["N", 0.6667, 0.1667, 0.3818], ["N", 0.8333, 0.5, 0.3818], ["N", 0.0, 0.8333, 0.3818], ["N", 1.0, 0.3333, 0.3818], ["H", 0.3333, 1.0, 0.3589], ["H", 0.1667, 0.1667, 0.3589], ["H", 0.3333, 0.5, 0.3589], ["H", 0.5, 0.8333, 0.3589], ["H", 0.6667, 0.6667, 0.3589], ["H", 0.6667, 0.1667, 0.3589], ["H", 0.8333, 0.5, 0.3589], ["H", 0.0, 0.8333, 0.3589], ["H", 1.0, 0.3333, 0.3589], ["Ga", 0.9995, 0.4973, 0.0002], ["Ga", 0.1639, 0.8267, 0.0011], ["Ga", 0.0047, 0.0033, 0.9996], ["Ga", 0.1656, 0.3289, 0.0007], ["Ga", 0.327, 0.6592, 0.9979], ["Ga", 0.334, 0.1615, 0.997], ["Ga", 0.5065, 0.5035, 0.0002], ["Ga", 0.6567, 0.8293, 0.999], ["Ga", 0.4965, 0.9929, 0.0005], ["Ga", 0.6668, 0.3274, 0.9994], ["Ga", 0.8291, 0.6729, 0.0049], ["Ga", 0.8337, 0.163, 0.0005], ["N", 0.1634, 0.6614, 0.0147], ["N", 0.3304, 0.9952, 0.0139], ["N", 0.1716, 0.1664, 0.0145], ["N", 0.3348, 0.4965, 0.0135], ["N", 0.4904, 0.8265, 0.0151], ["N", 0.501, 0.3306, 0.0127], ["N", 0.663, 0.6692, 0.0166], ["N", 0.832, 0.9954, 0.0133], ["N", 0.6654, 0.1619, 0.0143], ["N", 0.8306, 0.5008, 0.0134], ["N", 0.0018, 0.8354, 0.0156], ["N", 0.9995, 0.3314, 0.0149], ["Ga", 0.167, 0.6661, 0.0582], ["Ga", 0.3332, 0.9999, 0.0578], ["Ga", 0.1679, 0.1667, 0.058], ["Ga", 0.3338, 0.5002, 0.0576], ["Ga", 0.4985, 0.8321, 0.0581], ["Ga", 0.4998, 0.3327, 0.0573], ["Ga", 0.6652, 0.6672, 0.0594], ["Ga", 0.8331, 0.9988, 0.0576], ["Ga", 0.6665, 0.1659, 0.0582], ["Ga", 0.833, 0.4995, 0.0581], ["Ga", 0.0013, 0.8348, 0.059], ["Ga", 0.0002, 0.3331, 0.0584], ["N", 0.0, 0.5, 0.0726], ["N", 0.1667, 0.8333, 0.0726], ["N", 0.0, 0.0, 0.0726], ["N", 0.1667, 0.3333, 0.0726], ["N", 0.3333, 0.6667, 0.0726], ["N", 0.3333, 0.1667, 0.0726], ["N", 0.5, 0.5, 0.0726], ["N", 0.6667, 0.8333, 0.0726], ["N", 0.5, 0.0, 0.0726], ["N", 0.6667, 0.3333, 0.0726], ["N", 0.8333, 0.6667, 0.0726], ["N", 0.8333, 0.1667, 0.0726], ["Ga", 0.0, 0.5, 0.1164], ["Ga", 0.1667, 0.8333, 0.1164], ["Ga", 0.0, 0.0, 0.1164], ["Ga", 0.1667, 0.3333, 0.1164], ["Ga", 0.3333, 0.6667, 0.1164], ["Ga", 0.3333, 0.1667, 0.1164], ["Ga", 0.5, 0.5, 0.1164], ["Ga", 0.6667, 0.8333, 0.1164], ["Ga", 0.5, 0.0, 0.1164], ["Ga", 0.6667, 0.3333, 0.1164], ["Ga", 0.8333, 0.6667, 0.1164], ["Ga", 0.8333, 0.1667, 0.1164], ["N", 0.1667, 0.6667, 0.1308], ["N", 0.3333, 1.0, 0.1308], ["N", 0.1667, 0.1667, 0.1308], ["N", 0.3333, 0.5, 0.1308], ["N", 0.5, 0.8333, 0.1308], ["N", 0.5, 0.3333, 0.1308], ["N", 0.6667, 0.6667, 0.1308], ["N", 0.8333, 1.0, 0.1308], ["N", 0.6667, 0.1667, 0.1308], ["N", 0.8333, 0.5, 0.1308], ["N", 0.0, 0.8333, 0.1308], ["N", 1.0, 0.3333, 0.1308], ["Ga", 0.1667, 0.6667, 0.1747], ["Ga", 0.3333, 1.0, 0.1747], ["Ga", 0.1667, 0.1667, 0.1747], ["Ga", 0.3333, 0.5, 0.1747], ["Ga", 0.5, 0.8333, 0.1747], ["Ga", 0.5, 0.3333, 0.1747], ["Ga", 0.6667, 0.6667, 0.1747], ["Ga", 0.8333, 1.0, 0.1747], ["Ga", 0.6667, 0.1667, 0.1747], ["Ga", 0.8333, 0.5, 0.1747], ["Ga", 0.0, 0.8333, 0.1747], ["Ga", 1.0, 0.3333, 0.1747], ["N", 0.0, 0.5, 0.189], ["N", 0.1667, 0.8333, 0.189], ["N", 0.0, 0.0, 0.189], ["N", 0.1667, 0.3333, 0.189], ["N", 0.3333, 0.6667, 0.189], ["N", 0.3333, 0.1667, 0.189], ["N", 0.5, 0.5, 0.189], ["N", 0.6667, 0.8333, 0.189], ["N", 0.5, 0.0, 0.189], ["N", 0.6667, 0.3333, 0.189], ["N", 0.8333, 0.6667, 0.189], ["N", 0.8333, 0.1667, 0.189], ["Ga", 0.0, 0.5, 0.2329], ["Ga", 0.1667, 0.8333, 0.2329], ["Ga", 0.0, 0.0, 0.2329], ["Ga", 0.1667, 0.3333, 0.2329], ["Ga", 0.3333, 0.6667, 0.2329], ["Ga", 0.3333, 0.1667, 0.2329], ["Ga", 0.5, 0.5, 0.2329], ["Ga", 0.6667, 0.8333, 0.2329], ["Ga", 0.5, 0.0, 0.2329], ["Ga", 0.6667, 0.3333, 0.2329], ["Ga", 0.8333, 0.6667, 0.2329], ["Ga", 0.8333, 0.1667, 0.2329], ["N", 0.1667, 0.6667, 0.2472], ["N", 0.3333, 1.0, 0.2472], ["N", 0.1667, 0.1667, 0.2472], ["N", 0.3333, 0.5, 0.2472], ["N", 0.5, 0.8333, 0.2472], ["N", 0.5, 0.3333, 0.2472], ["N", 0.6667, 0.6667, 0.2472], ["N", 0.8333, 1.0, 0.2472], ["N", 0.6667, 0.1667, 0.2472], ["N", 0.8333, 0.5, 0.2472], ["N", 0.0, 0.8333, 0.2472], ["N", 1.0, 0.3333, 0.2472], ["H", 0.3333, 1.0, 0.2701], ["H", 0.1667, 0.1667, 0.2701], ["H", 0.3333, 0.5, 0.2701], ["H", 0.5, 0.8333, 0.2701], ["H", 0.6667, 0.6667, 0.2701], ["H", 0.6667, 0.1667, 0.2701], ["H", 0.8333, 0.5, 0.2701], ["H", 0.0, 0.8333, 0.2701], ["H", 1.0, 0.3333, 0.2701], ["O", 0.1541, 0.312, 0.9586], ["O", 0.9605, 0.1247, 0.9143], ["N", 0.2218, 0.39, 0.8584], ["Be", 0.0356, 0.1558, 0.9452], ["Be", 0.4278, 0.9246, 0.8424], ["N", 0.9213, 0.5816, 0.8126], ["Lu", 0.4515, 0.3547, 0.9309], ["O", 0.8603, 0.7501, 0.6699], ["Be", 0.1803, 0.5018, 0.6763], ["Be", 0.6635, 0.3055, 0.765], ["Be", 0.5744, 0.5149, 0.6993], ["Be", 0.6696, 0.2922, 0.9202], ["N", 0.6817, 0.4713, 0.7681], ["O", 0.8256, 0.3017, 0.9129], ["Be", 0.9523, 0.9131, 0.7365], ["N", 0.3374, 0.649, 0.673], ["Be", 0.4862, 0.0439, 0.7895], ["Be", 0.8615, 0.3633, 0.8803], ["O", 0.7911, 0.0645, 0.7636], ["Be", 0.1727, 0.2312, 0.8458], ["O", 0.6381, 0.817, 0.6709], ["O", 0.319, 0.4702, 0.8059], ["O", 0.5826, 0.8608, 0.8046], ["Be", 0.2424, 0.92, 0.7999], ["O", 0.632, 0.002, 0.7119], ["O", 0.1571, 0.9781, 0.9076], ["O", 0.4137, 0.0423, 0.7164], ["O", 0.3603, 0.7576, 0.8386], ["Be", 0.8585, 0.3238, 0.9494], ["Be", 0.6797, 0.1398, 0.8467], ["O", 0.5821, 0.8009, 0.7444], ["O", 0.5057, 0.3721, 0.7156], ["O", 0.3867, 0.9882, 0.8172], ["N", 0.0666, 0.5359, 0.7562], ["O", 0.3353, 0.2486, 0.886], ["Be", 0.459, 0.0903, 0.9427], ["Be", 0.4547, 0.7163, 0.9423], ["Be", 0.5132, 0.4132, 0.7504], ["N", 0.6144, 0.808, 0.9578], ["Be", 0.726, 0.9937, 0.6869], ["Be", 0.9264, 0.0561, 0.7736], ["N", 0.073, 0.0644, 0.8581], ["Be", 0.2773, 0.3558, 0.8876], ["Be", 0.9808, 0.5028, 0.8343], ["O", 0.8057, 0.8529, 0.8578], ["Be", 0.8321, 0.6592, 0.699], ["O", 0.2736, 0.0137, 0.7682], ["O", 0.8223, 0.9433, 0.7116], ["O", 0.5527, 0.0167, 0.8624], ["O", 0.4996, 0.4248, 0.8214], ["N", 0.4919, 0.514, 0.6697], ["N", 0.3527, 0.147, 0.9545], ["O", 0.8552, 0.1842, 0.9591], ["O", 0.3487, 0.6825, 0.776], ["Be", 0.7077, 0.9477, 0.7351], ["N", 0.0795, 0.9033, 0.8064], ["Be", 0.2427, 0.4634, 0.9442], ["Lu", 0.0149, 0.1611, 0.6987], ["Be", 0.8319, 0.1421, 0.9228], ["O", 0.2352, 0.1985, 0.8173], ["Be", 0.0464, 0.7416, 0.8049], ["O", 0.8608, 0.7873, 0.7595], ["Be", 0.2096, 0.6841, 0.7609], ["O", 0.0311, 0.4885, 0.6714], ["O", 0.5578, 0.5327, 0.9593], ["Be", 0.4897, 0.659, 0.6726], ["Be", 0.2003, 0.2423, 0.7579], ["Be", 0.3238, 0.9417, 0.7436], ["Be", 0.5149, 0.2928, 0.6873], ["Be", 0.1387, 0.0419, 0.8268], ["O", 0.7024, 0.3246, 0.9577], ["N", 0.195, 0.3832, 0.7589], ["Be", 0.0389, 0.619, 0.8902], ["Be", 0.5646, 0.079, 0.7295], ["N", 0.0595, 0.0778, 0.7548], ["Be", 0.5031, 0.8241, 0.7718], ["O", 0.9736, 0.4786, 0.9587], ["Be", 0.1996, 0.6997, 0.9405], ["O", 0.7297, 0.5778, 0.8575], ["Be", 0.3004, 0.7231, 0.8061], ["Be", 0.8112, 0.616, 0.8284], ["O", 0.5088, 0.5537, 0.7638], ["O", 0.6634, 0.3415, 0.6727], ["N", 0.8941, 0.5872, 0.7189], ["Be", 0.1969, 0.0948, 0.8834], ["Be", 0.0255, 0.8933, 0.6785], ["Be", 0.1951, 0.044, 0.9419], ["O", 0.8331, 0.135, 0.671], ["Be", 0.8616, 0.2718, 0.8093], ["Be", 0.3527, 0.5298, 0.7718], ["O", 0.9438, 0.2844, 0.7275], ["Be", 0.3371, 0.413, 0.6788], ["N", 0.0289, 0.3934, 0.8145], ["Be", 0.6076, 0.5356, 0.7927], ["O", 0.8184, 0.3402, 0.7833], ["Be", 0.789, 0.6165, 0.7438], ["Be", 0.996, 0.8394, 0.9585], ["O", 0.5061, 0.9924, 0.9583], ["Be", 0.3566, 0.335, 0.8027], ["N", 0.5226, 0.6547, 0.8543], ["O", 0.8707, 0.969, 0.8044], ["Be", 0.0896, 0.4067, 0.8497], ["Be", 0.3798, 0.0432, 0.6821], ["Be", 0.582, 0.0505, 0.8967], ["Be", 0.6133, 0.946, 0.9441], ["Be", 0.043, 0.6305, 0.733], ["Be", 0.6096, 0.6788, 0.7426], ["Be", 0.122, 0.9942, 0.7741], ["N", 0.6928, 0.6542, 0.7149], ["Be", 0.0769, 0.4045, 0.7447], ["Lu", 0.9155, 0.9178, 0.8999], ["N", 0.0169, 0.487, 0.8684], ["O", 0.4452, 0.9632, 0.6665], ["Be", 0.8118, 0.2082, 0.7486], ["Be", 0.5106, 0.7648, 0.8325], ["Be", 0.4077, 0.502, 0.8367], ["N", 0.6577, 0.4327, 0.9074], ["Be", 0.1634, 0.4008, 0.7944], ["Lu", 0.8385, 0.5509, 0.9412], ["Be", 0.3929, 0.1688, 0.7725], ["O", 0.8357, 0.7211, 0.9627], ["Be", 0.1089, 0.8107, 0.9077], ["O", 0.3642, 0.2868, 0.7674], ["O", 0.4768, 0.9555, 0.7611], ["O", 0.1588, 0.8648, 0.6712], ["Be", 0.5764, 0.7087, 0.8903], ["N", 0.1919, 0.7231, 0.9049], ["O", 0.189, 0.7554, 0.7947], ["N", 0.2146, 0.7789, 0.7297], ["O", 0.683, 0.0198, 0.9142], ["N", 0.9391, 0.6887, 0.9017], ["O", 0.6994, 0.7062, 0.909], ["O", 0.5343, 0.1965, 0.7833], ["O", 0.0311, 0.0271, 0.6667], ["O", 0.3844, 0.1772, 0.6696], ["O", 0.0376, 0.8855, 0.7135], ["Be", 0.9867, 0.467, 0.7858], ["N", 0.2924, 0.6291, 0.9556], ["Be", 0.8037, 0.4802, 0.788], ["O", 0.5332, 0.148, 0.9114], ["O", 0.7331, 0.6817, 0.8102], ["Lu", 0.2962, 0.6226, 0.8823], ["Be", 0.136, 0.8285, 0.7063], ["Be", 0.7613, 0.6068, 0.8924], ["O", 0.3164, 0.4479, 0.9153], ["Be", 0.6661, 0.6971, 0.9459], ["O", 0.7335, 0.2931, 0.8569], ["Lu", 0.4116, 0.827, 0.7033], ["Be", 0.7501, 0.794, 0.6923], ["Be", 0.8474, 0.8157, 0.7926], ["O", 0.1151, 0.7909, 0.9591], ["Lu", 0.5748, 0.3523, 0.8625], ["Be", 0.9201, 0.9669, 0.8396], ["Be", 0.6874, 0.7015, 0.8457], ["O", 0.6893, 0.2325, 0.7362], ["N", 0.1792, 0.3493, 0.674], ["Lu", 0.8448, 0.3869, 0.7002], ["N", 0.0402, 0.005, 0.9567], ["O", 0.4748, 0.7374, 0.908], ["Be", 0.7329, 0.9927, 0.8019], ["O", 0.7616, 0.1254, 0.8207]]}, "structure_after_r2scan": {"lattice_angstrom": [[9.567, 5.524, 0.0], [-9.567, 5.524, 0.0], [0.0, 0.0, 44.606]], "sites_fractional": [["Ga", 0.0019, 0.502, 0.6294], ["Ga", 0.1714, 0.8406, 0.6302], ["Ga", 0.0064, 0.0085, 0.6266], ["Ga", 0.1662, 0.3336, 0.6304], ["Ga", 0.3342, 0.6673, 0.6299], ["Ga", 0.3383, 0.1709, 0.6289], ["Ga", 0.5009, 0.5005, 0.6275], ["Ga", 0.6685, 0.8357, 0.6266], ["Ga", 0.4946, 0.9968, 0.6278], ["Ga", 0.665, 0.3349, 0.6305], ["Ga", 0.8382, 0.6798, 0.6293], ["Ga", 0.834, 0.1656, 0.6299], ["N", 0.1689, 0.6715, 0.616], ["N", 0.3323, 0.0031, 0.6133], ["N", 0.1741, 0.1743, 0.6141], ["N", 0.3321, 0.5011, 0.6137], ["N", 0.5004, 0.8324, 0.6141], ["N", 0.5037, 0.3362, 0.6139], ["N", 0.6698, 0.6698, 0.614], ["N", 0.8345, 0.0012, 0.614], ["N", 0.6663, 0.1672, 0.6162], ["N", 0.8347, 0.506, 0.6171], ["N", 0.0055, 0.8388, 0.6141], ["N", 0.998, 0.3329, 0.6149], ["Ga", 0.1675, 0.6679, 0.5715], ["Ga", 0.3325, 0.0003, 0.5704], ["Ga", 0.1688, 0.1689, 0.5707], ["Ga", 0.3325, 0.4998, 0.5708], ["Ga", 0.4992, 0.8326, 0.5705], ["Ga", 0.5003, 0.3334, 0.5706], ["Ga", 0.6671, 0.6667, 0.5704], ["Ga", 0.8335, 0.0005, 0.5703], ["Ga", 0.6668, 0.1669, 0.5716], ["Ga", 0.8334, 0.5009, 0.5718], ["Ga", 0.0012, 0.8338, 0.5707], ["Ga", 0.0002, 0.3329, 0.5712], ["N", 0.0, 0.5, 0.5564], ["N", 0.1667, 0.8333, 0.5564], ["N", 0.0, 0.0, 0.5564], ["N", 0.1667, 0.3333, 0.5564], ["N", 0.3333, 0.6667, 0.5564], ["N", 0.3333, 0.1667, 0.5564], ["N", 0.5, 0.5, 0.5564], ["N", 0.6667, 0.8333, 0.5564], ["N", 0.5, 0.0, 0.5564], ["N", 0.6667, 0.3333, 0.5564], ["N", 0.8333, 0.6667, 0.5564], ["N", 0.8333, 0.1667, 0.5564], ["Ga", 0.0, 0.5, 0.5126], ["Ga", 0.1667, 0.8333, 0.5126], ["Ga", 0.0, 0.0, 0.5126], ["Ga", 0.1667, 0.3333, 0.5126], ["Ga", 0.3333, 0.6667, 0.5126], ["Ga", 0.3333, 0.1667, 0.5126], ["Ga", 0.5, 0.5, 0.5126], ["Ga", 0.6667, 0.8333, 0.5126], ["Ga", 0.5, 0.0, 0.5126], ["Ga", 0.6667, 0.3333, 0.5126], ["Ga", 0.8333, 0.6667, 0.5126], ["Ga", 0.8333, 0.1667, 0.5126], ["N", 0.1667, 0.6667, 0.4982], ["N", 0.3333, 1.0, 0.4982], ["N", 0.1667, 0.1667, 0.4982], ["N", 0.3333, 0.5, 0.4982], ["N", 0.5, 0.8333, 0.4982], ["N", 0.5, 0.3333, 0.4982], ["N", 0.6667, 0.6667, 0.4982], ["N", 0.8333, 1.0, 0.4982], ["N", 0.6667, 0.1667, 0.4982], ["N", 0.8333, 0.5, 0.4982], ["N", 0.0, 0.8333, 0.4982], ["N", 1.0, 0.3333, 0.4982], ["Ga", 0.1667, 0.6667, 0.4543], ["Ga", 0.3333, 1.0, 0.4543], ["Ga", 0.1667, 0.1667, 0.4543], ["Ga", 0.3333, 0.5, 0.4543], ["Ga", 0.5, 0.8333, 0.4543], ["Ga", 0.5, 0.3333, 0.4543], ["Ga", 0.6667, 0.6667, 0.4543], ["Ga", 0.8333, 1.0, 0.4543], ["Ga", 0.6667, 0.1667, 0.4543], ["Ga", 0.8333, 0.5, 0.4543], ["Ga", 0.0, 0.8333, 0.4543], ["Ga", 1.0, 0.3333, 0.4543], ["N", 0.0, 0.5, 0.44], ["N", 0.1667, 0.8333, 0.44], ["N", 0.0, 0.0, 0.44], ["N", 0.1667, 0.3333, 0.44], ["N", 0.3333, 0.6667, 0.44], ["N", 0.3333, 0.1667, 0.44], ["N", 0.5, 0.5, 0.44], ["N", 0.6667, 0.8333, 0.44], ["N", 0.5, 0.0, 0.44], ["N", 0.6667, 0.3333, 0.44], ["N", 0.8333, 0.6667, 0.44], ["N", 0.8333, 0.1667, 0.44], ["Ga", 0.0, 0.5, 0.3961], ["Ga", 0.1667, 0.8333, 0.3961], ["Ga", 0.0, 0.0, 0.3961], ["Ga", 0.1667, 0.3333, 0.3961], ["Ga", 0.3333, 0.6667, 0.3961], ["Ga", 0.3333, 0.1667, 0.3961], ["Ga", 0.5, 0.5, 0.3961], ["Ga", 0.6667, 0.8333, 0.3961], ["Ga", 0.5, 0.0, 0.3961], ["Ga", 0.6667, 0.3333, 0.3961], ["Ga", 0.8333, 0.6667, 0.3961], ["Ga", 0.8333, 0.1667, 0.3961], ["N", 0.1667, 0.6667, 0.3818], ["N", 0.3333, 1.0, 0.3818], ["N", 0.1667, 0.1667, 0.3818], ["N", 0.3333, 0.5, 0.3818], ["N", 0.5, 0.8333, 0.3818], ["N", 0.5, 0.3333, 0.3818], ["N", 0.6667, 0.6667, 0.3818], ["N", 0.8333, 1.0, 0.3818], ["N", 0.6667, 0.1667, 0.3818], ["N", 0.8333, 0.5, 0.3818], ["N", 0.0, 0.8333, 0.3818], ["N", 1.0, 0.3333, 0.3818], ["H", 0.3333, 1.0, 0.3589], ["H", 0.1667, 0.1667, 0.3589], ["H", 0.3333, 0.5, 0.3589], ["H", 0.5, 0.8333, 0.3589], ["H", 0.6667, 0.6667, 0.3589], ["H", 0.6667, 0.1667, 0.3589], ["H", 0.8333, 0.5, 0.3589], ["H", 0.0, 0.8333, 0.3589], ["H", 1.0, 0.3333, 0.3589], ["Ga", 0.9987, 0.4963, 0.0001], ["Ga", 0.1641, 0.8261, 0.0011], ["Ga", 0.005, 0.0029, 0.9995], ["Ga", 0.1648, 0.328, 0.0008], ["Ga", 0.3265, 0.6589, 0.9978], ["Ga", 0.334, 0.1612, 0.9971], ["Ga", 0.5064, 0.5035, 0.0002], ["Ga", 0.6561, 0.8287, 0.9986], ["Ga", 0.4968, 0.9931, 0.0004], ["Ga", 0.6661, 0.3273, 0.9994], ["Ga", 0.8291, 0.6725, 0.0046], ["Ga", 0.8328, 0.1626, 0.0005], ["N", 0.1629, 0.6607, 0.0147], ["N", 0.3306, 0.9948, 0.0139], ["N", 0.1714, 0.166, 0.0146], ["N", 0.3342, 0.496, 0.0135], ["N", 0.4906, 0.8265, 0.015], ["N", 0.5008, 0.331, 0.0129], ["N", 0.6633, 0.6691, 0.0164], ["N", 0.832, 0.9951, 0.0132], ["N", 0.6651, 0.1621, 0.0144], ["N", 0.8304, 0.5005, 0.0136], ["N", 0.002, 0.8348, 0.0155], ["N", 0.9991, 0.3308, 0.0149], ["Ga", 0.1669, 0.666, 0.0582], ["Ga", 0.3333, 0.9998, 0.0578], ["Ga", 0.1679, 0.1667, 0.058], ["Ga", 0.3337, 0.5, 0.0575], ["Ga", 0.4985, 0.8322, 0.058], ["Ga", 0.4997, 0.3327, 0.0573], ["Ga", 0.6653, 0.6674, 0.0592], ["Ga", 0.8329, 0.9988, 0.0574], ["Ga", 0.6664, 0.1659, 0.0581], ["Ga", 0.8329, 0.4995, 0.058], ["Ga", 0.0013, 0.8347, 0.0589], ["Ga", 0.0001, 0.333, 0.0583], ["N", 0.0, 0.5, 0.0726], ["N", 0.1667, 0.8333, 0.0726], ["N", 0.0, 0.0, 0.0726], ["N", 0.1667, 0.3333, 0.0726], ["N", 0.3333, 0.6667, 0.0726], ["N", 0.3333, 0.1667, 0.0726], ["N", 0.5, 0.5, 0.0726], ["N", 0.6667, 0.8333, 0.0726], ["N", 0.5, 0.0, 0.0726], ["N", 0.6667, 0.3333, 0.0726], ["N", 0.8333, 0.6667, 0.0726], ["N", 0.8333, 0.1667, 0.0726], ["Ga", 0.0, 0.5, 0.1164], ["Ga", 0.1667, 0.8333, 0.1164], ["Ga", 0.0, 0.0, 0.1164], ["Ga", 0.1667, 0.3333, 0.1164], ["Ga", 0.3333, 0.6667, 0.1164], ["Ga", 0.3333, 0.1667, 0.1164], ["Ga", 0.5, 0.5, 0.1164], ["Ga", 0.6667, 0.8333, 0.1164], ["Ga", 0.5, 0.0, 0.1164], ["Ga", 0.6667, 0.3333, 0.1164], ["Ga", 0.8333, 0.6667, 0.1164], ["Ga", 0.8333, 0.1667, 0.1164], ["N", 0.1667, 0.6667, 0.1308], ["N", 0.3333, 1.0, 0.1308], ["N", 0.1667, 0.1667, 0.1308], ["N", 0.3333, 0.5, 0.1308], ["N", 0.5, 0.8333, 0.1308], ["N", 0.5, 0.3333, 0.1308], ["N", 0.6667, 0.6667, 0.1308], ["N", 0.8333, 1.0, 0.1308], ["N", 0.6667, 0.1667, 0.1308], ["N", 0.8333, 0.5, 0.1308], ["N", 0.0, 0.8333, 0.1308], ["N", 1.0, 0.3333, 0.1308], ["Ga", 0.1667, 0.6667, 0.1747], ["Ga", 0.3333, 1.0, 0.1747], ["Ga", 0.1667, 0.1667, 0.1747], ["Ga", 0.3333, 0.5, 0.1747], ["Ga", 0.5, 0.8333, 0.1747], ["Ga", 0.5, 0.3333, 0.1747], ["Ga", 0.6667, 0.6667, 0.1747], ["Ga", 0.8333, 1.0, 0.1747], ["Ga", 0.6667, 0.1667, 0.1747], ["Ga", 0.8333, 0.5, 0.1747], ["Ga", 0.0, 0.8333, 0.1747], ["Ga", 1.0, 0.3333, 0.1747], ["N", 0.0, 0.5, 0.189], ["N", 0.1667, 0.8333, 0.189], ["N", 0.0, 0.0, 0.189], ["N", 0.1667, 0.3333, 0.189], ["N", 0.3333, 0.6667, 0.189], ["N", 0.3333, 0.1667, 0.189], ["N", 0.5, 0.5, 0.189], ["N", 0.6667, 0.8333, 0.189], ["N", 0.5, 0.0, 0.189], ["N", 0.6667, 0.3333, 0.189], ["N", 0.8333, 0.6667, 0.189], ["N", 0.8333, 0.1667, 0.189], ["Ga", 0.0, 0.5, 0.2329], ["Ga", 0.1667, 0.8333, 0.2329], ["Ga", 0.0, 0.0, 0.2329], ["Ga", 0.1667, 0.3333, 0.2329], ["Ga", 0.3333, 0.6667, 0.2329], ["Ga", 0.3333, 0.1667, 0.2329], ["Ga", 0.5, 0.5, 0.2329], ["Ga", 0.6667, 0.8333, 0.2329], ["Ga", 0.5, 0.0, 0.2329], ["Ga", 0.6667, 0.3333, 0.2329], ["Ga", 0.8333, 0.6667, 0.2329], ["Ga", 0.8333, 0.1667, 0.2329], ["N", 0.1667, 0.6667, 0.2472], ["N", 0.3333, 1.0, 0.2472], ["N", 0.1667, 0.1667, 0.2472], ["N", 0.3333, 0.5, 0.2472], ["N", 0.5, 0.8333, 0.2472], ["N", 0.5, 0.3333, 0.2472], ["N", 0.6667, 0.6667, 0.2472], ["N", 0.8333, 1.0, 0.2472], ["N", 0.6667, 0.1667, 0.2472], ["N", 0.8333, 0.5, 0.2472], ["N", 0.0, 0.8333, 0.2472], ["N", 1.0, 0.3333, 0.2472], ["H", 0.3333, 1.0, 0.2701], ["H", 0.1667, 0.1667, 0.2701], ["H", 0.3333, 0.5, 0.2701], ["H", 0.5, 0.8333, 0.2701], ["H", 0.6667, 0.6667, 0.2701], ["H", 0.6667, 0.1667, 0.2701], ["H", 0.8333, 0.5, 0.2701], ["H", 0.0, 0.8333, 0.2701], ["H", 1.0, 0.3333, 0.2701], ["O", 0.1529, 0.3096, 0.9587], ["O", 0.9595, 0.1206, 0.9151], ["N", 0.2042, 0.3805, 0.8601], ["Be", 0.0409, 0.1524, 0.9449], ["Be", 0.4239, 0.9214, 0.8423], ["N", 0.9176, 0.5772, 0.811], ["Lu", 0.4514, 0.3551, 0.9307], ["O", 0.8619, 0.7522, 0.6698], ["Be", 0.1617, 0.4978, 0.6763], ["Be", 0.6555, 0.3029, 0.7641], ["Be", 0.5689, 0.5107, 0.699], ["Be", 0.668, 0.2914, 0.92], ["N", 0.6769, 0.4686, 0.7675], ["O", 0.8225, 0.3021, 0.9129], ["Be", 0.9494, 0.9136, 0.7368], ["N", 0.3372, 0.6347, 0.6742], ["Be", 0.4815, 0.0409, 0.7888], ["Be", 0.8565, 0.3632, 0.8805], ["O", 0.7868, 0.0656, 0.7635], ["Be", 0.1663, 0.2282, 0.8466], ["O", 0.6417, 0.8216, 0.6705], ["O", 0.3175, 0.4692, 0.8067], ["O", 0.5794, 0.8582, 0.8042], ["Be", 0.239, 0.9187, 0.7997], ["O", 0.6286, 0.002, 0.7114], ["O", 0.1603, 0.9779, 0.9078], ["O", 0.4073, 0.0373, 0.7156], ["O", 0.3575, 0.755, 0.8384], ["Be", 0.8523, 0.3214, 0.9495], ["Be", 0.6765, 0.1371, 0.8467], ["O", 0.5775, 0.8001, 0.7438], ["O", 0.5048, 0.3696, 0.7156], ["O", 0.3836, 0.9858, 0.8169], ["N", 0.0618, 0.5363, 0.7564], ["O", 0.3318, 0.2476, 0.886], ["Be", 0.4599, 0.0904, 0.9427], ["Be", 0.4537, 0.7166, 0.9418], ["Be", 0.5077, 0.411, 0.75], ["N", 0.6147, 0.8081, 0.9574], ["Be", 0.7284, 0.9976, 0.6874], ["Be", 0.9223, 0.0571, 0.7735], ["N", 0.0694, 0.059, 0.8584], ["Be", 0.2699, 0.3521, 0.8882], ["Be", 0.9744, 0.5005, 0.8341], ["O", 0.8026, 0.8501, 0.8572], ["Be", 0.8271, 0.657, 0.6984], ["O", 0.2689, 0.0115, 0.7678], ["O", 0.82, 0.9448, 0.7118], ["O", 0.5491, 0.0136, 0.8622], ["O", 0.4997, 0.4246, 0.8208], ["N", 0.4929, 0.518, 0.6692], ["N", 0.3539, 0.1471, 0.9547], ["O", 0.8467, 0.1818, 0.9592], ["O", 0.3443, 0.6799, 0.776], ["Be", 0.7043, 0.9497, 0.7353], ["N", 0.0779, 0.9023, 0.8065], ["Be", 0.2417, 0.4619, 0.9443], ["Lu", 0.0183, 0.1667, 0.6997], ["Be", 0.8315, 0.1392, 0.9233], ["O", 0.231, 0.198, 0.8177], ["Be", 0.0425, 0.7399, 0.8043], ["O", 0.8573, 0.7857, 0.7592], ["Be", 0.2049, 0.6828, 0.7611], ["O", 0.022, 0.494, 0.6709], ["O", 0.556, 0.5325, 0.9592], ["Be", 0.5038, 0.6679, 0.6726], ["Be", 0.1955, 0.2421, 0.7588], ["Be", 0.3207, 0.9398, 0.7434], ["Be", 0.5054, 0.2865, 0.6873], ["Be", 0.137, 0.0403, 0.8272], ["O", 0.6983, 0.3249, 0.9576], ["N", 0.1898, 0.3829, 0.7598], ["Be", 0.0371, 0.6218, 0.8895], ["Be", 0.5605, 0.0802, 0.7279], ["N", 0.056, 0.078, 0.7549], ["Be", 0.4983, 0.8215, 0.7717], ["O", 0.97, 0.4753, 0.9589], ["Be", 0.1989, 0.6994, 0.9405], ["O", 0.7298, 0.5769, 0.857], ["Be", 0.2962, 0.7207, 0.8061], ["Be", 0.808, 0.6125, 0.8274], ["O", 0.5039, 0.5523, 0.7633], ["O", 0.6574, 0.3397, 0.6723], ["N", 0.8895, 0.587, 0.7187], ["Be", 0.1961, 0.0924, 0.8834], ["Be", 0.025, 0.8969, 0.679], ["Be", 0.1971, 0.0426, 0.942], ["O", 0.8329, 0.1376, 0.6712], ["Be", 0.8577, 0.2697, 0.8089], ["Be", 0.3476, 0.5273, 0.7723], ["O", 0.9394, 0.2857, 0.7277], ["Be", 0.332, 0.469, 0.6756], ["N", 0.0239, 0.3924, 0.8146], ["Be", 0.6058, 0.5337, 0.7922], ["O", 0.8149, 0.3345, 0.7818], ["Be", 0.7854, 0.6175, 0.7434], ["Be", 0.9971, 0.8378, 0.9584], ["O", 0.5061, 0.9921, 0.9584], ["Be", 0.3528, 0.3329, 0.8031], ["N", 0.5225, 0.6535, 0.8539], ["O", 0.8666, 0.9669, 0.8039], ["Be", 0.0789, 0.4023, 0.8504], ["Be", 0.3583, 0.0257, 0.6811], ["Be", 0.5798, 0.0484, 0.8965], ["Be", 0.6134, 0.9466, 0.9438], ["Be", 0.0381, 0.6287, 0.7329], ["Be", 0.6028, 0.6764, 0.742], ["Be", 0.1186, 0.9942, 0.7744], ["N", 0.688, 0.6538, 0.7144], ["Be", 0.0712, 0.404, 0.7455], ["Lu", 0.9146, 0.9138, 0.8992], ["N", 0.0094, 0.4882, 0.8682], ["O", 0.4322, 0.9473, 0.6662], ["Be", 0.8083, 0.2146, 0.75], ["Be", 0.5079, 0.7638, 0.8325], ["Be", 0.4209, 0.5087, 0.8348], ["N", 0.6583, 0.4335, 0.907], ["Be", 0.1597, 0.3997, 0.7958], ["Lu", 0.8393, 0.551, 0.9404], ["Be", 0.3869, 0.1663, 0.7717], ["O", 0.8369, 0.7197, 0.9627], ["Be", 0.1098, 0.8114, 0.9078], ["O", 0.3597, 0.2857, 0.7676], ["O", 0.4698, 0.9506, 0.7608], ["O", 0.1664, 0.8776, 0.6719], ["Be", 0.5742, 0.7087, 0.89], ["N", 0.1893, 0.7206, 0.9048], ["O", 0.1858, 0.754, 0.7946], ["N", 0.2102, 0.7764, 0.7297], ["O", 0.6823, 0.0194, 0.9138], ["N", 0.9389, 0.6943, 0.9012], ["O", 0.6964, 0.7046, 0.9085], ["O", 0.5281, 0.1926, 0.7821], ["O", 0.0279, 0.029, 0.6671], ["O", 0.3792, 0.1687, 0.6693], ["O", 0.0354, 0.8873, 0.7136], ["Be", 0.9849, 0.47, 0.7865], ["N", 0.292, 0.6286, 0.9556], ["Be", 0.802, 0.4778, 0.786], ["O", 0.5322, 0.1469, 0.9112], ["O", 0.7296, 0.6791, 0.8096], ["Lu", 0.2904, 0.6159, 0.8824], ["Be", 0.1328, 0.8295, 0.707], ["Be", 0.7606, 0.6075, 0.8919], ["O", 0.3163, 0.4476, 0.9156], ["Be", 0.6634, 0.6957, 0.9453], ["O", 0.7292, 0.2899, 0.8569], ["Lu", 0.4103, 0.823, 0.7045], ["Be", 0.7506, 0.7974, 0.6928], ["Be", 0.8394, 0.8135, 0.7919], ["O", 0.1159, 0.7893, 0.9592], ["Lu", 0.5731, 0.3519, 0.8628], ["Be", 0.9177, 0.9636, 0.8391], ["Be", 0.6872, 0.6994, 0.8454], ["O", 0.6829, 0.2318, 0.7354], ["N", 0.1714, 0.3541, 0.6735], ["Lu", 0.8363, 0.3845, 0.7005], ["N", 0.0426, 0.0034, 0.957], ["O", 0.4714, 0.7359, 0.9074], ["Be", 0.7292, 0.991, 0.8019], ["O", 0.7576, 0.1236, 0.8206]]}, "definitions": "The barrier for holes is the channel's valence edge less the insulator's, and that for electrons is the insulator's conduction edge less the channel's. By our own rule, the glass's valence edge passes over one filled level for every 20 anions, which in oxides usually puts it 0.2 to 0.7 eV under the highest, and with nitrogen can put it further. Its conduction edge passes over up to as many empty levels that are spread over fewer than ten atoms.", "run_times": ["r²SCAN and HSE06 on the channel's crystal (4 atoms): 11 s on 16 vCPUs (Intel Xeon).", "melt, quench and vibrations of the glass with PET-MAD, 6 runs (153 atoms): 3,536 to 4,282 s each on 4 vCPUs (AMD EPYC).", "r²SCAN relaxation of the glass in the DFT code, 6 runs (153 atoms): 124 to 313 s each on 16 vCPUs (AMD EPYC, Intel Xeon).", "levels of the glass in the DFT code, once with HSE06 and twice with dielectric-dependent PBE0, 6 runs (153 atoms): 223 to 587 s each on 16 vCPUs (AMD EPYC).", "melt and quench of the insulator on the channel with PET-MAD, 10 runs (329 atoms): 925 to 2,318 s each on 16 vCPUs (AMD EPYC, Intel Xeon).", "r²SCAN relaxation of the stack in the DFT code, 10 runs (419 atoms): 372 to 817 s each on 16 vCPUs (AMD EPYC)."]}